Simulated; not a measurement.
{"formula": "Zn4FeSe5", "space_group": "R3m", "property": "refractive index and optical absorption", "method": {"name": "r²SCAN by independent particles, moved to HSE06's gap, without excitons, local fields, phonons or spin–orbit coupling", "program": "dft", "known_error": "We have no test on magnets, and in our tests on 54 other crystals with direct gaps over 1.2 eV, it missed the refractive index measured below the gap by 3% on average."}, "notes": ["HSE06 can open a false gap in a magnetic chalcogenide, pnictide or intermetallic compound of V, Cr, Fe, Co or Ni that is really a metal, or make a real gap far too wide: in one of our tests three times the measured one.", "The onsets share the error of HSE06's gap. In our tests on 44 magnetic insulators of 3d metals, HSE06 missed the measured gap, mostly an edge of absorption, by 0.7 eV on average, and was usually too wide.", "The remaining notes are on the crystal's structure and ground state.", "r²SCAN can choose the wrong magnetic order, or give one to a crystal that really has none."], "caution": "Some of these results are doubtful; see the notes after them.", "values": {"refractive_index_at_long_wavelengths": 2.34, "electronic_permittivity": 5.49, "refractive_index_at_589_nm": 2.46, "refractive_index_at_589_nm_by_polarisation": {"across c": 2.48, "along c": 2.42}, "birefringence_at_long_wavelengths": 0.038, "birefringence_at_589_nm": 0.068, "abbe_number": null, "onset_of_direct_absorption_at_1_per_μm_eV": 2.69, "onset_above_band_gap_eV": 0.14, "onset_of_direct_absorption_at_10_per_μm_eV": 3.93, "direct_absorption_at_589_nm_per_μm": 0, "efficiency_of_an_ideal_solar_cell_0.5_μm_thick_by_direct_absorption_percent": 8.9}, "structure": {"cell": {"a": 4.003, "c": 49.154}, "sites": [["Zn", "3a", 0, 0, 0], ["Zn", "3a", 0, 0, 0.2002], ["Zn", "3a", 0, 0, 0.3999], ["Zn", "3a", 0, 0, 0.6001], ["Fe", "3a", 0, 0, 0.7999], ["Se", "3a", 0, 0, 0.0499], ["Se", "3a", 0, 0, 0.2501], ["Se", "3a", 0, 0, 0.45], ["Se", "3a", 0, 0, 0.65], ["Se", "3a", 0, 0, 0.85]], "relaxed_in": "r²SCAN", "starting_structure": "a calculated one from the Alexandria database"}, "ground_state": {"method": "r²SCAN", "program": "dft", "energy_above_hull_meV_per_atom": 30, "magnetic_order": "antiferromagnetic", "kind_of_order_is_decided_in_this_method": false}, "notes_on_the_results": {"notes": ["Every transition is moved up by 1.81 eV, which makes the least direct gap 2.57 eV, as in HSE06. That is also its band gap, to within 0.02 eV.", "The transition across r²SCAN's least direct gap is forbidden or nearly so: its Kane energy 2|p|²/m is under 0.01 eV. The first transition at that point whose mean Kane energy is 1 eV or more lies 1.55 eV higher.", "Some polarisation reaches 1 per μm at 2.61 eV, and at 3.37 eV all of them do, a spread of 0.77 eV. By axis, it is first reached at 2.65 eV across c and 3.03 eV along c. In between, the strongest absorption falls back to 0.72 per μm, at 3.24 eV.", "Up to 10 eV, the mean ε₂, smoothed by 0.1 eV, has peaks of 0.87 at 3.0 eV, 12 at 7.7 eV and 7.4 at 9.4 eV.", "The mean index rises by 0.1342 from 656 to 486 nm, for an Abbe number of 10.9, which doesn't count, since the crystal absorbs at or near those wavelengths.", "Sunlight (AM1.5G) offers 5.6 mA/cm² above the band gap of 2.55 eV, of which a film 500 nm thick on a mirror, with no reflection at its front, absorbs 4.3. With only the radiative loss of a perfect absorber with that gap, a film's efficiency would be 8.9%. That is as uncertain as the absorption near the edge.", "The shift exceeds the gap that it corrects, so the strength of the absorption near the edge is uncertain. Where that absorption is strong, the index is uncertain too, even at long wavelengths. In a magnet one shift for all transitions is crude, and those within an ion's own shell, which colour many such crystals, are missing. Its magnetic order, with its orbitals, has less symmetry than the given structure, and so adds to any difference between polarisations. Domains, or warmth, would average that part out.", "The order of its spins splits polarisations that the given structure makes alike, so the spread of the onsets is unsure, and the birefringence may owe something to that order.", "The remaining notes are on the crystal's structure and ground state.", "The magnetic order is undecided, since the states that were compared may fill their orbitals differently.", "In its magnetic order, a distortion strains the crystal by up to 0.7% and shifts atoms by up to 0.06 Å, which is averaged out in the structure that is given.", "Without a U, the gap in r²SCAN of a compound with moments on an open d shell can be several times too narrow."]}, "run_times": {"this_property": ["HSE06 single point with band energies (40 atoms, 9 k-points, bands at 2 k-points, spin-polarised): 3.0 min on 32 vCPUs (Intel Xeon).", "r²SCAN single point with independent-particle optics (40 atoms, 128 k-points, 476 bands, k·p interpolation between the k-points, spin-polarised): 10 min on 16 vCPUs (AMD EPYC).", "r²SCAN single point with independent-particle optics (40 atoms, 128 k-points, 1 k-point for the optics, 78 empty bands, spin-polarised): 11 min on 16 vCPUs (AMD EPYC).", "Together these used 7.2 vCPU-hours."]}}